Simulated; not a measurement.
{"formula": "La4SiTeSe2", "space_group": "P2/m", "property": "orbital make-up of the electronic states", "method": {"name": "r²SCAN+rVV10, with Löwdin's projections of the states", "program": "our DFT code", "known_error": "In our tests on 61 crystals, our DFT code and VASP agreed within 0.05 eV on a centre and 1 point on a share nine times in ten, but another choice of orbitals often changes a share by 10 to 60% of itself, and typically moves a centre by 0.1 eV, or by 0.3 for an early metal's d and 0.7 for a metal's p."}, "notes": ["Our DFT code projects the states on free atoms' orbitals, made orthogonal by Löwdin's method, and our own script averages over energy, so counts and shares are approximate.", "A shell's centre is the mean energy of the middle 80% of its filled states, over all its element's atoms, and its marks are the means around their 10% and 90% points. Its count includes its share of the bonds, so a formally empty shell has one too.", "Energies are from the Fermi level, and states are counted down to −12 eV, or −17 for La 5d, Si 3p, Te 5s, Te 5p and Se 4p. A shell may have gaps between its marks, so its centre is a mean and needn't be a level. Weight in a distant band can pull a mark far out, and the centre too.", "Densities of states are of both spins, and are converged to about 5%, except beside narrow peaks and in dips. Those at the Fermi level are averaged over about 0.1 eV, so beside a steep edge they take in its tail.", "The rest of the states lies in shells that aren't named, such as most elements' outer s, or in no orbital, as between the atoms. Most metals' empty p shells aren't projected on, so their neighbours' counts and shares take in part of that weight.", "The d shell of La is wide enough to take in part of the neighbours' states, so its weight in the filled states and at the Fermi level can be too high.", "The f shell of La is empty in the free atom, so its count is mixed in from other states, and its weight in the filled states and at the Fermi level depends much on the projection.", "These states are calculated without spin–orbit coupling, which would split Se 4p and Te 5p."], "values": {"filled_shells": {"La 5d": {"electrons_per_atom": 2.1, "centre_eV": -2.83, "lower_mark_eV": null, "upper_mark_eV": -0.4}, "La 4f": {"electrons_per_atom": 0.2, "centre_eV": -2.1, "lower_mark_eV": -4.4, "upper_mark_eV": -0.2}, "Si 3p": {"electrons_per_atom": 3.0, "centre_eV": -1.43, "lower_mark_eV": -2.0, "upper_mark_eV": -1.0}, "Te 5s": {"electrons_per_atom": 1.5, "centre_eV": -12.03, "lower_mark_eV": -12.1, "upper_mark_eV": -12.0}, "Te 5p": {"electrons_per_atom": 4.3, "centre_eV": -3.74, "lower_mark_eV": -4.8, "upper_mark_eV": -3.2}, "Se 4p": {"electrons_per_atom": 4.5, "centre_eV": -4.1, "lower_mark_eV": -4.9, "upper_mark_eV": -3.3}}, "states_at_the_fermi_level_per_eV_per_atom": 0.4, "mean_states_per_eV_per_atom_in_ranges_from_the_fermi_level": {"−1.5 to 0 eV": 0.48, "−0.3 to 0 eV": 0.39, "0 to 0.3 eV": 0.41, "0 to 1.5 eV": 0.85}, "shares_at_the_fermi_level_percent": {"La 5d": 74, "La 4f": 12, "Si 3p": 4, "Se 4p": 4, "Te 5p": 2, "the rest": 5}, "states_at_the_fermi_level_per_eV_per_atom_of_its_element": {"La 5d": 0.59, "La 4f": 0.098, "Si 3p": 0.13, "Te 5s": 0.001, "Te 5p": 0.059, "Se 4p": 0.056}}, "structure": {"cell": {"a": 7.571, "b": 4.389, "c": 7.712, "beta": 109.33}, "sites": [["La", "2m", 0.256, 0, 0.7691], ["La", "2n", 0.2462, 0.5, 0.2351], ["Si", "1a", 0, 0, 0], ["Te", "1f", 0, 0.5, 0.5], ["Se", "1e", 0.5, 0.5, 0], ["Se", "1g", 0.5, 0, 0.5]], "relaxed_in": "r²SCAN+rVV10", "starting_structure": "a calculated one from the Alexandria database"}, "ground_state": {"method": "r²SCAN+rVV10", "program": "our DFT code", "energy_above_hull_meV_per_atom": 28, "magnetic_order": "none"}, "notes_on_the_results": {"notes": ["Part of La 5d lies far down, among the s bands, which pull its lower mark down to −7.8 eV, so that isn't given as a value.", "Within 1.5 eV of the Fermi level the density of states, per eV and atom and averaged over about 0.1 eV, is highest (2.50) at the upper end of that range. Within 1.5 eV of the Fermi level it is lowest (0.13) at −0.85 eV."]}, "run_times": {"this_property": ["Our DFT code, r²SCAN+rVV10 single point with density of states (8 atoms, 200 k-points, 1,215-point k-mesh for the density of states): 38 s on 16 vCPUs (AMD EPYC)."]}}